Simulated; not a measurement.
{"formula": "La3Rh4Zn7", "space_group": "C2/m", "property": "electric field gradients and quadrupole couplings", "method": {"name": "r²SCAN", "program": "dft", "known_error": "In our tests on 74 crystals, 83 quadrupole couplings of various elements lay typically 10% from the measured ones, and within 25% four times in five, though small ones can be far off."}, "notes": ["The gradients are for atoms at rest. Vzz is the tensor's principal value of largest size. A coupling is the size of eQVzz/h, for the isotope's tabulated quadrupole moment Q (Stone, IAEA, INDC(NDS)-0833, 2021). A site's number counts its element's sites in the structure's order."], "values": {"sites": {"La1": {"Vzz_1e21_V_per_m2": -6.15, "asymmetry": 0.52, "Vzz_axis": "towards a neighbouring Zn", "isotope": "139La", "quadrupole_coupling_size_MHz": 30.6, "highest_NQR_line_MHz": 6.38}, "La2": {"Vzz_1e21_V_per_m2": 8.54, "asymmetry": 0.73, "Vzz_axis": "at 67° to its shortest bond (to Rh)", "isotope": "139La", "quadrupole_coupling_size_MHz": 42.5, "highest_NQR_line_MHz": 8.6}, "Rh1": {"Vzz_1e21_V_per_m2": 8.86, "asymmetry": 0.1}, "Rh2": {"Vzz_1e21_V_per_m2": -7.58, "asymmetry": 0.28}, "Zn1": {"Vzz_1e21_V_per_m2": -8.85, "asymmetry": 0.3, "isotope": "67Zn", "quadrupole_coupling_size_MHz": 26.1, "highest_NQR_line_MHz": 7.69}, "Zn2": {"Vzz_1e21_V_per_m2": 3.19, "asymmetry": 0.08, "isotope": "67Zn", "quadrupole_coupling_size_MHz": 9.41, "highest_NQR_line_MHz": 2.82}, "Zn3": {"Vzz_1e21_V_per_m2": -1.68, "asymmetry": 0.46, "isotope": "67Zn", "quadrupole_coupling_size_MHz": 4.96, "highest_NQR_line_MHz": 1.43}, "Zn4": {"Vzz_1e21_V_per_m2": 7.3, "asymmetry": 0.16, "isotope": "67Zn", "quadrupole_coupling_size_MHz": 21.5, "highest_NQR_line_MHz": 6.43}}}, "structure": {"cell": {"a": 15.124, "b": 4.344, "c": 9.512, "beta": 123.55}, "sites": [["La", "2a", 0, 0, 0], ["La", "4i", 0.3032, 0, 0.2985], ["Rh", "4i", 0.1003, 0, 0.8141], ["Rh", "4i", 0.3133, 0, 0.6875], ["Zn", "2c", 0, 0, 0.5], ["Zn", "4i", 0.1301, 0, 0.3991], ["Zn", "4i", 0.317, 0, 0.9804], ["Zn", "4i", 0.4921, 0, 0.7255]], "relaxed_in": "r²SCAN", "starting_structure": "a calculated one from the Alexandria database"}, "ground_state": {"method": "r²SCAN", "program": "dft", "energy_above_hull_meV_per_atom": 72, "magnetic_order": "none"}, "notes_on_the_results": {"notes": ["At Rh1, Rh2, Zn1, Zn2, Zn3 and Zn4, a coarser mesh of k-points may change the gradient by up to a quarter, or by 0.04 × 10²¹ V/m² where it is small."]}, "run_times": {"this_property": ["r²SCAN single point with electric field gradients, 2 runs (14 atoms): 22 s (400 k-points) and 44 s (756 k-points) on 16 vCPUs (AMD EPYC)."]}}